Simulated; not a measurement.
{"formula": "Li2TiV2S6", "space_group": "C2/m", "property": "band gap", "method": {"name": "HSE06, without phonons or spin–orbit coupling", "program": "dft", "known_error": "In our tests on 44 magnetic insulators of 3d metals, HSE06 missed the measured gap, mostly an edge of absorption, by 0.7 eV on average, and was usually too wide."}, "notes": ["The least direct gap is taken within one spin.", "HSE06 can open a false gap in a magnetic chalcogenide, pnictide or intermetallic compound of V, Cr, Fe, Co or Ni that is really a metal, or make a real gap far too wide: in one of our tests three times the measured one.", "Coordinates of k are in the reciprocal axes of the conventional cell.", "The remaining notes are on the crystal's structure and ground state.", "r²SCAN can give a metal moments that are too large, or that the real one lacks, and can choose the wrong order."], "caution": "The crystal's structure or ground state is in some doubt; see the notes after the results.", "structure": {"cell": {"a": 5.994, "b": 10.28, "c": 6.421, "beta": 107.14}, "sites": [["Li", "4g", 0, 0.1758, 0], ["Ti", "2c", 0, 0, 0.5], ["V", "4h", 0, 0.3472, 0.5], ["S", "4i", 0.2583, 0, 0.263], ["S", "8j", 0.2335, 0.1694, 0.7228]], "relaxed_in": "r²SCAN", "starting_structure": "a calculated one from the Alexandria database"}, "values": {"band_gap_eV": 0.88, "gap_type": "indirect", "valence_top_at": "zone-boundary point k = (0, 1, 0)", "conduction_bottom_at": "Γ", "least_direct_gap_eV": 0.96, "least_direct_gap_at": "Γ"}, "ground_state": {"method": "r²SCAN", "program": "dft", "energy_above_hull_meV_per_atom": 1, "band_gap_eV": 0.0, "magnetic_order": "ferromagnetic", "kind_of_order_is_decided_in_this_method": false}, "notes_on_the_results": {"notes": ["Both edges belong to the majority spin.", "The structure was relaxed as a metal's, since r²SCAN leaves it no gap.", "The remaining notes are on the crystal's structure and ground state.", "The magnetic order is undecided, since the lowest states are too close to rank with confidence.", "The ground state's bands, in r²SCAN, touch or overlap only slightly, and that functional can close a real gap."]}, "run_times": {"this_property": ["HSE06 single point with band energies, 3 runs (11 atoms, 84 k-points, spin-polarised): from 69 s to 2.5 min (both of those: bands at 9 k-points) on 16 vCPUs (Intel Xeon), summing to 4.8 min.", "PBEsol+U single point, 2 runs (11 atoms, 18 k-points, spin-polarised): 8 to 11 s each on 4 vCPUs (Intel Xeon).", "PBEsol+U search for the lowest filling of the orbitals (11 atoms, 18 k-points, spin-polarised, light settings): 2.0 min on 4 vCPUs (Intel Xeon).", "Together these used 86 vCPU-minutes."]}}